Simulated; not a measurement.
{"formula": "RbNiAsF6", "space_group": "P3", "property": "band gap", "method": {"name": "HSE06, without phonons or spin–orbit coupling", "program": "dft", "known_error": "In our tests on 44 magnetic insulators of 3d metals, HSE06 missed the measured gap, mostly an edge of absorption, by 0.7 eV on average, and was usually too wide."}, "notes": ["The least direct gap is taken within one spin.", "HSE06's band edges were sought on its k-mesh, at points where the ground state's bands lie at or near their edges, and where its own levels pointed to a narrower gap. So a place that symmetry doesn't fix is usually taken from those bands, and is only rough.", "Excitations within a partly filled d shell can absorb light far below this gap.", "Coordinates of k are in the reciprocal axes of the conventional cell.", "The remaining notes are on the crystal's structure and ground state.", "r²SCAN+U can choose the wrong magnetic order, or give one to a crystal that really has none."], "caution": "The crystal's structure or ground state is in some doubt; see the notes after the results.", "structure": {"cell": {"a": 5.518, "c": 5.814}, "sites": [["Rb", "1a", 0, 0, 0], ["Ni", "1b", "1/3", "2/3", 0.4817], ["As", "1c", "2/3", "1/3", 0.4969], ["F", "3d", 0.0461, 0.3465, 0.6473], ["F", "3d", 0.4348, 0.4, 0.2938]], "relaxed_in": "r²SCAN+U (U = 2.4 eV on Ni)", "starting_structure": "a calculated one from the Alexandria database"}, "values": {"band_gap_eV": 5.52, "gap_type": "indirect", "valence_top_at": "near k = (0.66, −0.32, 0.22)", "conduction_bottom_at": "L", "least_direct_gap_eV": 5.55, "least_direct_gap_at": "L", "sizes_of_the_largest_moments_within_atomic_spheres_μB": {"Ni": 1.73}}, "ground_state": {"method": "r²SCAN+U", "program": "dft", "energy_above_hull_meV_per_atom": 135, "band_gap_eV": 4.36, "magnetic_order": "ferromagnetic", "kind_of_order_is_decided_in_this_method": false}, "notes_on_the_results": {"notes": ["Both edges belong to the minority spin.", "The remaining notes are on the crystal's structure and ground state.", "The crystal's relaxation began in space group P1 with 9 atoms in the primitive cell, and ended within 0.03 Å of the higher symmetry of space group P3.", "Started from a learned potential's guess instead, DFT relaxes the crystal into another form, with space group C2 and 16.80 Å³ per atom, which is 3 meV per atom lower.", "The magnetic order is undecided, since the lowest states are too close to rank with confidence.", "The gap depends on the order: in r²SCAN+U and on the same k-points, another state, with opposed spins and no net moment, has a gap that is 0.09 eV wider."]}, "run_times": {"this_property": ["HSE06 single point with band energies (9 atoms, 48 k-points, bands at 5 k-points, spin-polarised): 62 s on 16 vCPUs (Intel Xeon)."]}}